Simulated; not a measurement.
{"formula": "NiPdF6", "space_group": "Fm-3m", "property": "magnetic ordering temperature, exchange couplings and magnons", "method": {"name": "r²SCAN+U (U = 2.4 eV on Ni) fit to collinear orders' energies, with a classical Monte Carlo", "program": "The DFT code and UppASD 6.0.2", "known_error": "On oxides and fluorides with a U it was mostly too low, and came within a quarter of the measured ordering temperature for 7 of 9 in our first test but only 1 of 11 in a second, where it gave 0.1 to 2 times the measured one, and it was far too high for a ferromagnetic iodide."}, "notes": ["The couplings are from the energies of collinear orders, with the relaxed crystal held. 10 runs were made, in cells of up to 32 atoms. The k-meshes have 24 to 49 points.", "The magnons are from linear spin-wave theory without anisotropy.", "The Curie–Weiss temperature is much rougher than an ordering temperature, and can have the wrong sign where couplings compete.", "A coupling's neighbours are the number of such pairs that an atom of its first site has, on average.", "With the same couplings, quantum spins S would have mean-field and Curie–Weiss temperatures (S + 1)/S times as large as these classical ones.", "With a U the couplings and magnons may still be too strong. Classical spins order too low, which can hide that in the temperature.", "The remaining notes are on the crystal's structure and ground state.", "In our tests on five chlorides and bromides, the gap in r²SCAN with a U was up to 1.5 eV too narrow. We have tested no fluoride, whose gap may be several eV too narrow.", "r²SCAN+U can choose the wrong magnetic order, or give one to a crystal that really has none."], "caution": "The crystal's structure or ground state is in some doubt; see the notes after the results.", "values": {"neel_temperature_K": 75, "mean_field_temperature_K": 102, "curie_weiss_temperature_K": -125, "model_keeps_the_order": true, "magnon_bandwidth_meV": 29, "fastest_magnon_speed_km_per_s": 20, "mean_spins_with_what_they_induce_μB": {"Ni": 2.0}, "chief_couplings": [{"pair": "Ni–Ni", "distance_Å": 5.49, "neighbours": 12, "spins": "half opposed", "J_meV": -0.51}, {"pair": "Ni–Ni", "distance_Å": 7.77, "neighbours": 6, "spins": "opposed", "J_meV": -4.37}]}, "measured": ["Measured on NiPdF6 (LiSbF6 type, R-3): Curie-Weiss temperature 4 K."], "structure": {"cell": {"a": 7.767}, "sites": [["Ni", "4a", 0, 0, 0], ["Pd", "4b", 0.5, 0.5, 0.5], ["F", "24e", 0.2537, 0, 0]], "relaxed_in": "r²SCAN+U (U = 2.4 eV on Ni)", "starting_structure": "a calculated one from the Alexandria database"}, "ground_state": {"method": "r²SCAN+U", "program": "dft", "energy_above_hull_meV_per_atom": 91, "magnetic_order": "antiferromagnetic"}, "notes_on_the_results": {"notes": ["They are fitted to E = −Σ J e·e over pairs of unit vectors, so a positive J favours parallel spins. There are 2 couplings, out to 7.8 Å, which take in those of longer bonds. The fit misses the energies by 0.15 meV per spin, where those energies span 29 meV per spin.", "All of one atom's couplings add up to: Ni +26.2 meV. In such a sum each counts as positive where it favours this order. In the model, parallel spins lie 29 meV per spin above this order, with the structure held.", "In the model this order is stable against every small turn, so no spiral, canting or other order lies lower.", "The remaining notes are on the crystal's structure and ground state.", "The crystal lies 91 meV per atom above another structure of this formula, one built by analogy with a form of NiPtF₆, in space group R-3."]}, "run_times": {"this_property": ["r²SCAN+U single point, 8 runs (spin-polarised): from 14 s (16 atoms, 49 k-points) to 61 s (32 atoms, 3×3×3 k-mesh) on 4 vCPUs (Intel Xeon), summing to 4.3 min.", "r²SCAN+U single point, 2 runs (32 atoms, 24 k-points, spin-polarised): 7 to 10 s each on 16 vCPUs (AMD EPYC).", "UppASD, classical Heisenberg Monte Carlo temperature scan with the model's ground state and spin waves (2 spins and 18 couplings per cell, supercells of some thousands of spins): 23 s on 16 vCPUs (AMD EPYC).", "Together these used 28 vCPU-minutes."]}}